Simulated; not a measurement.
{"formula": "Cs3Ag2F9", "space_group": "P-3m1", "property": "band gap", "method": {"name": "HSE06, without phonons or spin–orbit coupling", "program": "dft", "known_error": "We have no test on such magnets, and in our tests on 44 magnetic insulators of 3d metals HSE06 missed the measured gap by 0.7 eV on average."}, "notes": ["The remaining notes are on the crystal's structure and ground state.", "r²SCAN can choose the wrong magnetic order, or give one to a crystal that really has none."], "structure": {"cell": {"a": 6.258, "c": 7.91}, "sites": [["Cs", "1a", 0, 0, 0], ["Cs", "2d", "1/3", "2/3", 0.3618], ["Ag", "2d", "1/3", "2/3", 0.8529], ["F", "3e", 0.5, 0, 0], ["F", "6i", 0.1811, 0.8189, 0.7032]], "relaxed_in": "r²SCAN", "starting_structure": "a calculated one from the Alexandria database"}, "values": {"band_gap_eV": 2.89, "gap_type": "indirect, but nearly direct", "valence_top_at": "K", "conduction_bottom_at": "L", "least_direct_gap_eV": 2.9, "least_direct_gap_at": "L", "sizes_of_the_largest_moments_within_atomic_spheres_μB": {"Ag": 0.89, "F": 0.25}}, "ground_state": {"method": "r²SCAN", "program": "dft", "energy_above_hull_meV_per_atom": 25, "band_gap_eV": 1.3, "magnetic_order": "antiferromagnetic"}, "run_times": {"this_property": ["HSE06 single point with band energies (14 atoms, 36 k-points, bands at 4 k-points, spin-polarised): 81 s on 16 vCPUs (Intel Xeon)."]}}